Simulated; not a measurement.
{"formula": "Se", "space_group": "P2_12_12_1", "property": "effective masses", "method": {"name": "r²SCAN+rVV10 without spin–orbit coupling or phonons, as the bare bands' conductivity masses, averaged over each edge's carriers at 300 K", "program": "The DFT code and BoltzTraP2 26.3.1", "known_error": "We have no test on bands as narrow as its holes', whose masses depend strongly on the functional, and whose real carriers often hop as small polarons, while in our tests the electrons' masses of 12 semiconductors were 8% off HSE06's."}, "notes": ["A carrier's mass is the harmonic mean over directions.", "The distance to the next band is the least at one k-point, among the states within 0.1 eV of the edge.", "Coordinates of k are in the reciprocal axes of the conventional cell.", "The remaining notes are on the crystal's structure and ground state.", "The gap in r²SCAN+rVV10 is typically 20 to 30% too narrow, by our tests."], "caution": "The crystal's structure or ground state is in some doubt; see the notes after the results.", "values": {"electron_mass_mₑ": 1.3, "electron_masses_by_direction_mₑ": {"along a": 0.77, "along b": 1.9, "along c": 2.4}, "electron_density_of_states_mass_mₑ": 4.3, "effective_density_of_conduction_states_at_300_K_per_cm3": 2.3e+20, "conduction_bottom_at": "near k = (0.27, 0.07, 0.23)", "distance_to_the_next_conduction_band_eV": 0.0, "hole_mass_mₑ": 3.8, "hole_masses_by_direction_mₑ": {"along a": 2.9, "along c": 4.1, "along b": 4.9}, "hole_density_of_states_mass_mₑ": 5.8, "effective_density_of_valence_states_at_300_K_per_cm3": 3.5e+20, "valence_top_at": "near k = (0, 0, 0.36)", "distance_to_the_next_valence_band_eV": 0.0}, "measured": ["Measured on Se (trigonal, P3121): hole mass 1.4 m_e (density-of-states)."], "structure": {"cell": {"a": 6.366, "b": 7.363, "c": 10.836}, "sites": [["Se", "4a", 0.1006, 0.0642, 0.0545], ["Se", "4a", 0.1298, 0.5674, 0.1161], ["Se", "4a", 0.2627, 0.8475, 0.1818], ["Se", "4a", 0.2433, 0.5159, 0.914]], "relaxed_in": "r²SCAN+rVV10", "starting_structure": "a calculated one from the Alexandria database"}, "ground_state": {"method": "r²SCAN+rVV10", "program": "dft", "energy_above_hull_meV_per_atom": 66, "magnetic_order": "none"}, "notes_on_the_results": {"notes": ["The remaining notes are on the crystal's structure and ground state.", "Another structure of this formula, a measured one (COD 9008579) in space group P3_221, lies 66 meV per atom below the crystal."]}, "run_times": {"this_property": ["r²SCAN+rVV10 single point with band energies, 6 runs (16 atoms, 24 k-points): from 15 s (bands at 30 k-points) to 1.8 min (bands at 320 k-points) on 16 vCPUs (Intel Xeon), summing to 6.6 min.", "r²SCAN+rVV10 single point with band energies (16 atoms, 24 k-points, bands at 2 k-points): 23 s on 4 vCPUs (Intel Xeon).", "BoltzTraP2, band interpolation and Boltzmann transport (16 atoms, 8 bands, 574 irreducible k-points): 9 s on 4 vCPUs (AMD EPYC).", "Together these used 1.8 vCPU-hours."]}}